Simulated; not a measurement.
{"formula": "Y2Mg3Au4", "space_group": "P-3m1", "property": "relaxed structure and formation energy", "method": {"name": "r²SCAN", "program": "our DFT code", "known_error": "On alloys and other crystals with few anions or none in our tests, it missed measured formation enthalpies by 0.05 eV per atom and volumes by 1.5% on average. Its competing phases and elements may have used any of our builds. Put on one zero, their energies agreed within 0.13 meV per atom in nine of ten, but about one magnetic run in fifty ended in another state."}, "notes": ["A learned potential took the relaxation's first steps, and DFT finished it. No distortion of lower symmetry was looked for, except any that an order of spins or orbitals brings, so the crystal may be unstable against one.", "The values with spin–orbit coupling rest on a further run, with no atom moved. All the others leave it out. In our tests on six compounds, our DFT code and VASP differed by 0.01 eV per atom on average in the coupling's effect on the formation energy.", "The hull is built from a list of measured and predicted phases of these elements, in the same method. Most of those were relaxed by a learned potential and then loosely by DFT, which in a few left the potential's cell as it was.", "In our tests the cohesive energies of 22 transition metals missed by 0.4 eV per atom on average, and a compound carries its elements' errors in proportion.", "The states at the Fermi level are averaged over about 0.1 eV.", "A label such as Mg1 counts that element's sites, in the structure's order.", "The formation energy is relative to hcp Y (ferromagnetic in r²SCAN, unlike the real metal; the moments lower that metal by about 40 meV per Y atom), hcp Mg and fcc Au.", "Our list of phases has no other structure of this formula, so none was compared."], "values": {"formation_energy_eV_per_atom": -0.696, "energy_above_hull_meV_per_atom": 57, "cohesive_energy_eV_per_atom": 3.7, "band_gap_eV": 0.0, "states_at_fermi_level_per_eV_per_atom": 0.52, "unenhanced_sommerfeld_coefficient_mJ_per_K2_per_mol_of_atoms": 1.24, "density_g_per_cm3": 9.12, "volume_Å3_per_atom": 21.0, "magnetic_order": "none", "formation_energy_with_spin_orbit_eV_per_atom": -0.715, "band_gap_with_spin_orbit_eV": 0.0, "states_at_fermi_level_with_spin_orbit_per_eV_per_atom": 0.52, "dimensions_of_bonding": 3, "is_polar": false, "nearest_neighbours_Å": {"Au–Au": 2.77, "Mg–Au": 2.78, "Y–Au": 2.95}, "neighbours": {"Y": "7 Au (1 at 2.95, 3 at 3.04 and 3 at 3.05 Å) and 7 Mg (3 at 3.39, 3 at 3.47 and 1 at 3.54 Å)", "Mg1": "8 Au (6 at 2.82 and 2 at 3.57 Å) and 6 Y at 3.47 Å", "Mg2": "7 Au (3 at 2.78, 1 at 3.41 and 3 at 3.45 Å), 3 Mg at 3.10 Å and 4 Y (3 at 3.39 and 1 at 3.54 Å)", "Au1": "1 Au at 2.77 Å, 7 Mg (3 at 2.78, 3 at 3.45 and 1 at 3.57 Å) and 3 Y at 3.05 Å", "Au2": "4 Mg (3 at 2.82 and 1 at 3.41 Å), 4 Y (1 at 2.95 and 3 at 3.04 Å) and 3 Au at 3.14 Å"}, "lowest_mixture_of_other_formulas": [{"formula": "YMgAu2", "space_group": "P6_3/mmc", "share_of_atoms": 0.667, "formation_energy_eV_per_atom": -0.819, "structure_is_from": "OQMD"}, {"formula": "YMg3Au2", "space_group": "Pmc2_1", "share_of_atoms": 0.333, "formation_energy_eV_per_atom": -0.622, "structure_is_from": "Alexandria"}], "energy_above_that_mixture_meV_per_atom": 57}, "structure": {"cell": {"a": 4.695, "c": 9.9}, "sites": [["Y", "2d", "1/3", "2/3", 0.2181], ["Mg", "1a", 0, 0, 0], ["Mg", "2d", "1/3", "2/3", 0.5757], ["Au", "2c", 0, 0, 0.3603], ["Au", "2d", "1/3", "2/3", 0.9198]], "relaxed_in": "r²SCAN", "before_relaxation": {"source": "a calculated one from the Alexandria database", "space_group": "P-3m1", "cell": {"a": 4.739, "c": 9.91}, "sites": [["Y", "2d", "1/3", "2/3", 0.218], ["Mg", "1a", 0, 0, 0], ["Mg", "2d", "1/3", "2/3", 0.5768], ["Au", "2c", 0, 0, 0.3575], ["Au", "2d", "1/3", "2/3", 0.9169]]}}, "notes_on_the_results": {"notes": ["No lower state came from starting with parallel or opposed spins."]}, "run_times": {"relaxation_and_ground_state": ["The learned potential PET-MAD, first guess at the structure, which DFT may not use (9 atoms): 13 s on 4 vCPUs (AMD EPYC).", "Our DFT code, r²SCAN single point, 8 runs (9 atoms): from 8 s (243 k-points, light settings) to 21 s (243 k-points, spin-polarised, light settings) on 4 vCPUs (AMD EPYC), summing to 1.7 min.", "Our DFT code, r²SCAN single point, 4 runs (18 atoms, 128 k-points, spin-polarised, light settings): 11 to 22 s each on 16 vCPUs (AMD EPYC), summing to 66 s.", "Our DFT code, r²SCAN relaxation (9 atoms, 243 k-points, 6 steps): 10 s on 16 vCPUs (AMD EPYC).", "Our DFT code, r²SCAN single point with band energies (9 atoms, 243 k-points, bands at 139 k-points): 9 s on 16 vCPUs (AMD EPYC).", "Our DFT code, r²SCAN single point with density of states (9 atoms, 108 k-points, 864-point k-mesh for the density of states): 16 s on 4 vCPUs (AMD EPYC).", "Our DFT code, r²SCAN+SOC single point with density of states (9 atoms, 108 k-points, 864-point k-mesh for the density of states): 21 s on 16 vCPUs (AMD EPYC).", "Together these used 37 vCPU-minutes."]}}